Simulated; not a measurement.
{"formula": "LaNiF5", "space_group": "C2/c", "property": "altermagnetism and spin splitting", "method": {"name": "r²SCAN+U (U = 2.4 eV on Ni)", "program": "dft", "known_error": "Its classing of a given order agreed with a second analysis for all 137 antiferromagnets in our tests, and r²SCAN overstated the largest splitting by 40% in the one metal that we set against photoemission (Yang et al., arXiv:2405.12575)."}, "notes": ["These values belong to the calculated collinear order, which may well not be the real one, and another order would have others.", "The remaining notes are on the crystal's structure and ground state.", "In our tests on five chlorides and bromides, the gap in r²SCAN with a U was up to 1.5 eV too narrow. We have tested no fluoride, whose gap may be several eV too narrow.", "r²SCAN+U can choose the wrong magnetic order, or give one to a crystal that really has none."], "caution": "Some of these results are doubtful; see the notes after them.", "values": {"is_altermagnet": true, "largest_spin_moment_within_a_sphere_μB": 1.74, "wave_type": "d", "mean_splitting_in_the_top_1_eV_of_filled_states_eV": 0.016, "mean_splitting_in_the_bottom_1_eV_of_empty_states_eV": 0.002, "largest_splitting_in_those_filled_states_eV": 0.119, "is_clearly_below_other_sorts_of_order": false, "best_other_order_less_best_altermagnet_meV_per_magnetic_atom": 0.0}, "structure": {"cell": {"a": 9.32, "b": 6.682, "c": 7.938, "beta": 115.23}, "sites": [["La", "4e", 0, 0.442, 0.25], ["Ni", "4a", 0, 0, 0], ["F", "4e", 0, 0.0798, 0.25], ["F", "8f", 0.0108, 0.3007, 0.9694], ["F", "8f", 0.2315, 0.022, 0.6181]], "relaxed_in": "r²SCAN+U (U = 2.4 eV on Ni)", "starting_structure": "a calculated one from the Alexandria database"}, "ground_state": {"method": "r²SCAN+U", "program": "dft", "energy_above_hull_meV_per_atom": 108, "magnetic_order": "antiferromagnetic"}, "notes_on_the_results": {"notes": ["In the calculated order, spins are opposed in all of the Ni–Ni pairs at 3.97 Å and in half at 5.73 Å. The real crystal's pattern can be another.", "It is an altermagnet, of d-wave type. No translation or inversion takes one spin's atoms to the other's, but a twofold rotation does. So the two spins' bands are split, with a sign that changes across two surfaces through Γ. Of the orders that were searched, the best that isn't an altermagnet lies within 0.5 meV per Ni of it, which is too close to rank. That compares the best order of each sort on the structure and k-points of the search's rougher runs, and so leaves out what each gains by relaxing. The two oppose about the same shares of the near pairs of spins, so a list of orders by those shares may show them as one. An order that alternates from cell to cell is no altermagnet. For each of the 5 distinct ways to double the cell, the one that is most like this order was also run, with no atom moved from this order's own relaxed structure. The lowest of those, which alternates across the (100) planes, lies within 0.5 meV per Ni of it, which is too close to rank. The energy that is given for the best other order counts the lowest of the doubled cells too.", "The splittings leave out spin–orbit coupling, and are between each band and the same band of the other spin at its k-point. A mean splitting is over a mesh of 1,009 k-points that is skewed to keep off the planes where symmetry allows no splitting. The largest splitting found in the top 1 eV of the filled states is 0.12 eV, between −0.41 and −0.29 eV from the valence top, at a point near k = (0.39, 0.29, 0.29). Bands are paired in order of energy, which understates a splitting where they cross. Here k is in the reciprocal axes of the conventional cell."]}, "run_times": {"this_property": ["r²SCAN+U single point with band energies, 2 runs (14 atoms, 196 k-points, bands at 252 k-points, spin-polarised): 22 to 26 s each on 16 vCPUs (AMD EPYC).", "r²SCAN+U single point, 6 runs (spin-polarised): from 12 s (14 atoms, 96 k-points) to 34 s (28 atoms, 48 k-points) on 16 vCPUs (AMD EPYC), summing to 2.2 min.", "Together these used 49 vCPU-minutes."]}}